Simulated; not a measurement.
{"formula": "Ba5Si2Sb", "space_group": "I4/mcm", "property": "Bader charges", "method": {"name": "r²SCAN, with Bader's analysis of the density", "program": "our DFT code", "known_error": "In our tests on over 100 crystals, our DFT code's and VASP's mean charges of an element differed by 0.01 e in the median, and by about 0.3 e at most, in perchlorates, where our DFT code's match a calculation with all the electrons."}, "notes": ["Sites are numbered by element in the order of the structure's list, and are given only where an element's atoms differ by 0.05 e or more.", "A Bader charge is not an oxidation state: in a salt it's usually smaller, and in an alloy it also counts how the atoms share the space.", "Our own script averages the atoms' charges, and gives any maximum of the density on a bond between two like atoms of a non-metal or metalloid to those atoms.", "Electrons between the atoms, as in an electride, count as an atom's unless the density has a maximum there.", "The values leave out spin–orbit coupling.", "The remaining notes are on the crystal's structure and ground state.", "r²SCAN can give a metal moments that are too large, or that the real one lacks, and can choose the wrong order."], "caution": "The crystal's structure or ground state is in some doubt; see the notes after the results.", "structure": {"cell": {"a": 8.759, "c": 16.267}, "sites": [["Ba", "4c", 0, 0, 0], ["Ba", "16l", 0.1748, 0.6748, 0.1406], ["Si", "8h", 0.3979, 0.8979, 0], ["Sb", "4a", 0, 0, 0.25]], "relaxed_in": "r²SCAN", "starting_structure": "a calculated one from the Alexandria database"}, "values": {"mean_charges_e": {"Ba": 1.1, "Si": -1.68, "Sb": -1.97}, "charges_of_unlike_sites_e": {"Ba1": 1.15, "Ba2": 1.09}, "mean_basin_volumes_Å3": {"Ba": 33.4, "Si": 40.9, "Sb": 58.1}, "electrons_outside_the_atoms_per_formula_unit": 0.19}, "ground_state": {"method": "r²SCAN", "program": "our DFT code", "energy_above_hull_meV_per_atom": 0, "magnetic_order": "ferromagnetic", "kind_of_order_is_decided_in_this_method": false}, "notes_on_the_results": {"notes": ["The density has maxima away from the nuclei, whose 0.19 electrons per formula unit belong to no atom.", "The remaining notes are on the crystal's structure and ground state.", "The magnetic order is undecided, since a rougher run with opposed spins, which are slight within the atomic spheres, ended near or below parallel spins and wasn't followed up."]}, "run_times": {"this_property": ["Our DFT code, r²SCAN single point with Bader charges (16 atoms, 75 k-points, spin-polarised): 23 s on 16 vCPUs (AMD EPYC)."]}}